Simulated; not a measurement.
{"formula": "MoIrSi", "space_group": "Pnma", "property": "magnetic moments under pressure", "method": {"name": "r²SCAN, from cells of slightly less and more volume with the shape and atoms relaxed, at 0 K", "program": "dft", "known_error": "In our tests of r²SCAN on three strongly magnetic metals, the net moment's fall with pressure was within 12% of the measured one in two of them, but three times too small in YFe₂, and in 29 crystals whose d ln m/d ln V was 1 or more, another meta-GGA found no magnetic order in half, and typically differed by a factor of two in the rest."}, "notes": ["The values leave out spin–orbit coupling.", "The remaining notes are on the crystal's structure and ground state.", "r²SCAN can give a metal moments that are too large, or that the real one lacks, and can choose the wrong order."], "structure": {"cell": {"a": 6.226, "b": 3.848, "c": 7.099}, "sites": [["Mo", "4c", 0.0267, 0.25, 0.1699], ["Ir", "4c", 0.1455, 0.25, 0.5636], ["Si", "4c", 0.262, 0.25, 0.8785]], "relaxed_in": "r²SCAN", "starting_structure": "a calculated one from the Open Quantum Materials Database"}, "values": {"log_moment_slope_with_log_volume": 1.82, "hydrostatic_bulk_modulus_GPa": 273}, "ground_state": {"method": "r²SCAN", "program": "dft", "energy_above_hull_meV_per_atom": 0, "magnetic_order": "antiferromagnetic"}, "notes_on_the_results": {"notes": ["With 2% less and more volume (steps of 0.02 in ln V), and the shape and atoms relaxed, in the same magnetic order, the pressure changes by +5.71 and −5.20 GPa, which is a bulk modulus of 273 GPa. Each 1% of volume changes a by 0.41%, b by 0.32% and c by 0.27%.", "The integral of the spin density's size, which is 0.30 μB per atom, changes by −3.64% when squeezed and by +3.64% when stretched, so d ln m/d ln V is 1.82."]}, "run_times": {"this_property": ["r²SCAN relaxation in a fixed cell, 6 runs (12 atoms, 540 k-points, spin-polarised): from 27 s (1 step) to 92 s (5 steps) on 16 vCPUs (AMD EPYC), summing to 5.1 min."]}}